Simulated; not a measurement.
{"formula": "Ni5PtAl2", "space_group": "Pbam", "property": "plasma frequency and Fermi velocity", "method": {"name": "r²SCAN", "program": "The DFT code and BoltzTraP2 26.3.1", "known_error": "In our tests on 28 metals, its plasma frequencies missed the measured ones by 13% in the median and were mostly too high, most of all in the magnets Fe and FeSn, at 1.7 and 2.6 times the measured."}, "notes": ["BoltzTraP2 interpolated the bands from 1235 irreducible k-points. The sums over the Fermi surface are at 300 K, without spin–orbit coupling. The plasma frequency is Drude's, unscreened. All electrons are taken to have one mean free path λ, which isn't calculated. Correlations that make electrons heavier are left out.", "These are the figures of the magnetic order that is given, and can change much with that order.", "The remaining notes are on the crystal's structure and ground state.", "r²SCAN can give a metal moments that are too large, or that the real one lacks, and can choose the wrong order."], "structure": {"cell": {"a": 5.123, "b": 10.228, "c": 3.562}, "sites": [["Ni", "2a", 0, 0, 0], ["Ni", "4g", 0.0073, 0.2469, 0], ["Ni", "4h", 0.2371, 0.8695, 0.5], ["Pt", "2c", 0, 0.5, 0], ["Al", "4h", 0.2477, 0.1277, 0.5]], "relaxed_in": "r²SCAN", "starting_structure": "a calculated one from the Alexandria database"}, "values": {"plasma_frequency_eV": 3.9, "rms_fermi_velocity_1e5_m_per_s": 3.82, "resistivity_times_mean_free_path_1e-16_ohm_m2": 13.9, "lowest_plasma_frequency_eV": 3.79, "highest_plasma_frequency_eV": 4.01, "resistivity_times_mean_free_path_along_best_axis_1e-16_ohm_m2": 13.0, "resistivity_times_mean_free_path_along_worst_axis_1e-16_ohm_m2": 14.6, "spin_polarisation_of_current_percent": 10}, "ground_state": {"method": "r²SCAN", "program": "dft", "energy_above_hull_meV_per_atom": 8, "magnetic_order": "ferromagnetic"}, "notes_on_the_results": {"notes": ["The plasma frequency is 4.01 eV along c, 3.88 along b and 3.79 along a, with a root mean square of 3.90.", "The resistivity times λ is 13.0 × 10⁻¹⁶ Ω m² along c, 14.4 along a and 14.6 along b, with a harmonic mean of 13.9.", "The mean plasma frequency is 2.89 eV for the majority spin and 2.61 eV for the minority spin, which add in squares. In these sums the two spins have 0.10 and 0.37 states per eV and atom, with root-mean-square velocities of 6.19 and 2.88 × 10⁵ m/s. With one relaxation time, the current's spin polarisation is 10%, in favour of the majority spin."]}, "run_times": {"this_property": ["r²SCAN single point with band energies, 11 runs (16 atoms, 512 k-points, spin-polarised): from 33 s (bands at 88 k-points) to 77 s (bands at 320 k-points) on 16 vCPUs (AMD EPYC), summing to 9.9 min.", "BoltzTraP2, band interpolation and Boltzmann transport, 4 runs (16 atoms, 24 bands): from 6 s (88 irreducible k-points) to 15 s (1,235 irreducible k-points) on 4 vCPUs (Intel Xeon), summing to 37 s.", "Together these used 2.7 vCPU-hours."]}}